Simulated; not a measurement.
{"formula": "TiMo", "space_group": "Imma", "property": "optical response and colour of a metal", "method": {"name": "r²SCAN", "program": "dft", "known_error": "In our tests on 21 metals, its reflectance near 633 nm missed the measured one by 4 percentage points in the median, but by 19 to 28 in copper, TiN and AuAl₂, and in an earlier test by 38 in VN."}, "notes": ["The spectrum is that of independent particles, without local fields or spin–orbit coupling. The free electrons' damping isn't calculated, but taken as 0.1 eV. The transitions between bands are smeared by 0.1 eV, and their lifetimes, which would smooth peaks and dips, are left out.", "A reflectance is a flat surface's at normal incidence, and the colour is that of its mirror reflection in daylight. They and ε are means over polarisations. The film is free-standing and has that mean ε, and the sunlight is AM1.5G. The sphere is far smaller than the wavelength, and a value for a range is a mean over photon energy.", "The lowest plasmon is taken as the first energy at which ε₁ rises through zero with an ε₂ under 2, or under 5 if that zero is sharp. The strongest peak of energy loss can lie far higher. Over 8 eV ε₁ often grazes zero, so the plasmon can be many eV wide, and another zero could have counted. Its energy hasn't been tested against measurement."], "values": {"unscreened_plasma_energy_of_free_electrons_eV": 5.17, "least_unscreened_plasma_energy_over_polarisations_eV": 4.25, "polarisation_of_plasmon_and_onset": "along a", "lowest_plasmon_eV": 10.63, "interband_onset_eV": null, "reflectance_percent": {"450 nm": 56, "550 nm": 57, "633 nm": 58, "650 nm": 58}, "permittivity_at_633_nm": {"ε1": 2.8, "ε2": 29}, "interband_ε2": {"0.5 eV": 116, "0.75 eV": 49, "1 eV": 34, "1.25 eV": 26, "1.5 eV": 23, "2 eV": 28, "3 eV": 21, "5 eV": 12}, "colour_CIELAB": {"L*": 80, "a*": 1, "b*": 1, "C*": 1}, "sunlight_absorbed_by_an_opaque_piece_percent": 37, "daylight_through_a_10_nm_film_percent": 16, "width_of_hyperbolic_range_eV": 0.0, "absorption_of_a_small_sphere_in_water_um2_per_um3": {"400 to 700 nm": 10, "700 to 1350 nm": 4.8}, "mean_interband_ε2_from_800_to_2500_nm": 42}, "structure": {"cell": {"a": 3.168, "b": 4.469, "c": 9.026}, "sites": [["Ti", "4e", 0, 0.25, 0.1152], ["Mo", "4e", 0, 0.25, 0.6366]], "relaxed_in": "r²SCAN", "starting_structure": "a calculated one from the Alexandria database"}, "ground_state": {"method": "r²SCAN", "program": "dft", "energy_above_hull_meV_per_atom": 6, "magnetic_order": "none"}, "notes_on_the_results": {"notes": ["The free electrons' plasma energy is 5.17 eV (6.4 along a, 4.6 along b and 4.3 along c). The plasmon is given for light polarised along a, where the crystal conducts best. That polarisation's ε₁ first rises through zero at 1.93 eV, but with an ε₂ of 24 that is too damped to count as a plasmon. The lowest zero that is sharp, or has little loss, is the plasmon at 10.63 eV.", "Up to 8 eV, the mean ε₂ of the transitions between bands has a local peak of 4.7 at 7.5 eV. For light polarised along a, the ε₂ of the transitions between bands is already over 1 at 0.3 eV, the lowest energy that is looked at, so no onset is given. A clear window, in which it stays under 1 just above the plasmon, is looked for only where the plasmon lies under 5 eV.", "At 633 nm, depending on the polarisation, it reflects 56% along a, 55% along b and 62% along c, a contrast of 7 points.", "The absorption of a small sphere of it in water has no strong, clear peak between 0.5 and 5 eV, but rises to 31 μm² per μm³ by 5 eV. The sphere's plasmon needs ε₁ near −3.5 and a small ε₂.", "From 1.28 eV to 1.92 eV, ε₁ is negative for one polarisation and positive for another, and that is the widest of several such stretches. But to count as hyperbolic it has to be larger in size than ε₂ in both, and no such range is 0.05 eV wide. Within that stretch it comes nearest at 1.42 eV, where ε is −8.0 + 26i along a, −11 + 29i along b and 8.0 + 20i along c."]}, "run_times": {"this_property": ["r²SCAN single point with independent-particle optics (4 atoms, 960 k-points, 40 empty bands, k·p interpolation between the k-points): 8.8 min on 4 vCPUs (AMD EPYC)."]}}